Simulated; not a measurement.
{"formula": "Sc3Te", "space_group": "P4/mmm", "property": "a calculation that gave no result", "of": {"calculation": "magnetocrystalline anisotropy", "settings": {"functional": "r2SCAN", "self-consistent": false}}, "method": {"name": "magnetocrystalline anisotropy, for the crystal as relaxed in r²SCAN", "program": "dft"}, "caution": "The crystal's structure or ground state is in some doubt; see the notes after the results.", "structure": {"cell": {"a": 3.794, "c": 6.499}, "sites": [["Sc", "1a", 0, 0, 0], ["Sc", "2h", 0.5, 0.5, 0.2559], ["Te", "1b", 0, 0, 0.5]], "relaxed_in": "r²SCAN", "starting_structure": "a calculated one from the Alexandria database"}, "ground_state": {"method": "r²SCAN", "program": "dft", "energy_above_hull_meV_per_atom": 113, "magnetic_order": "ferrimagnetic", "kind_of_order_is_decided_in_this_method": false}, "notes_on_the_results": {"notes": ["The anisotropy is not settled, since the spins' response to spin–orbit coupling could not be solved.", "The remaining notes are on the crystal's structure and ground state.", "Another structure of this formula, one from Alexandria in space group Cmcm, lies 93 meV per atom below the crystal.", "The magnetic order is undecided, since the lowest states are too close to rank with confidence. DFT often gives a metal weak moments that the real one lacks, so this one's may not be real."]}, "run_times": {"this_calculation": ["r²SCAN single point with force-theorem magnetic anisotropy, stopped by an error (4 atoms, 432 k-points, spin-polarised): 13 s on 16 vCPUs (Intel Xeon)."]}}